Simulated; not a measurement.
{"formula": "Nb3Ge", "space_group": "Pm-3n", "property": "relaxed structure and ground state", "method": {"name": "r²SCAN+rVV10", "program": "dft", "in_general": "The crystal is relaxed with density functional theory in a plane-wave PAW code, using r²SCAN+rVV10, with spin. That is r²SCAN, a meta-GGA functional, with the nonlocal rVV10 term for dispersion forces. DFT starts from a learned potential's guess (PET-MAD or PET-OMat) where that lies near the starting structure, and from the starting structure too where the guess goes far. A few collinear magnetic orders are tried wherever a moment survives, and the relaxation keeps the starting symmetry unless such an order lowers it. All this is at 0 K, for perfectly ordered crystals, without zero-point energy, spin–orbit coupling or a Hubbard U."}, "caution": "Some of these results are doubtful; see the notes after them.", "structure": {"cell": {"a": 5.133}, "sites": [["Nb", "6c", 0.25, 0, 0.5], ["Ge", "2a", 0, 0, 0]], "relaxed_in": "r²SCAN+rVV10", "starting_structure": "a calculated one from the Materials Project", "before_relaxation": {"space_group": "Pm-3n", "cell": {"a": 5.172}, "sites": [["Nb", "6c", 0.25, 0, 0.5], ["Ge", "2a", 0, 0, 0]]}}, "values": {"volume_Å3_per_atom": 16.91, "density_g_per_cm3": 8.63, "formation_energy_eV_per_atom": -0.351, "cohesive_energy_eV_per_atom": 6.44, "band_gap_eV": 0.0, "magnetic_order": "ferromagnetic", "net_spin_moment_μB_per_formula_unit": 0.5, "largest_atomic_spin_moment_μB": 0.09}, "notes_on_the_results": {"notes": ["Relaxed Nb₃Ge: space group Pm-3n, 8 atoms in the primitive cell, 16.91 Å³ per atom, 8.63 g/cm³", "Neighbours: Nb has 10 Nb (2 at 2.57 and 8 at 3.14 Å) and 4 Ge at 2.87 Å. Ge has 12 Nb at 2.87 Å [icosahedron].", "Formation energy: −0.351 eV per atom, from bcc Nb (space group Im-3m) and Ge (space group Fd-3m).", "Magnetism: undecided, since the lowest states are too close to rank with confidence. One has no moments, and the results here are for another, which is ferromagnetic, with a net moment of 0.50 μB per formula unit (μ₀M = 0.086 T). The moments within atomic spheres, whose radii are about 0.4 of each atom's shortest bond and so grow with it, are Nb 0.09 μB. DFT often gives a metal weak moments that the real one lacks, so these may not be real.", "This is the lowest state found from seven collinear starts. On the structure relaxed from parallel spins, rougher runs with fewer k-points give the states these energies in meV per Nb: parallel, 0; no moments, +1.4. With the full k-points, and relaxed only where that promised a gain, the best other state lies 1.4 meV per Nb higher.", "Band gap (r²SCAN+rVV10): none, so it is a metal. The density of states at the Fermi level, averaged over about 0.1 eV, is 1.34 per eV per atom. Its spin polarisation is 8%, in favour of the minority spin."]}, "run_times": {"this_calculation": ["r²SCAN+rVV10 single point, 7 runs (8 atoms): from 7 s (256 k-points, light settings) to 24 s (686 k-points, spin-polarised) on 4 vCPUs (Intel Xeon), summing to 98 s.", "r²SCAN+rVV10 single point, 3 runs (16 atoms, 128 k-points, spin-polarised, light settings): 9 to 19 s each on 16 vCPUs, summing to 40 s.", "r²SCAN+rVV10 relaxation (8 atoms, 7×7×7 k-mesh, spin-polarised, 5 steps): 10 s on 16 vCPUs (Intel Xeon).", "r²SCAN+rVV10 single point with band energies, 2 runs (8 atoms, 686 k-points, bands at 78 k-points, spin-polarised): 8 to 14 s each on 16 vCPUs.", "Together these used 26 vCPU-minutes."]}}